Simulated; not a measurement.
{"formula": "Mg2CdZnO4", "space_group": "I-42m", "property": "piezoelectric response", "method": {"name": "r²SCAN, from the Berry phases and stresses of strained cells, the Born charges and the vibrations at Γ, at 0 K", "program": "dft", "known_error": "In our tests of r²SCAN on three crystals like wurtzite, d₃₃ was 2 to 20% from the measured one, and a soft crystal's coefficients, or those whose electrons' and atoms' parts largely cancel, can be much further off."}, "notes": ["The coefficients are the independent ones of one domain, in Voigt's notation, with x along a and y in the plane of a and b. e is for a held strain, and d for a free crystal.", "The remaining notes are on the crystal's structure and ground state.", "The gap of an oxide of Zn, Cd, In or tetravalent Sn in r²SCAN is often half the real one."], "structure": {"cell": {"a": 4.707, "c": 9.241}, "sites": [["Mg", "4d", 0, 0.5, 0.25], ["Cd", "2a", 0, 0, 0], ["Zn", "2b", 0, 0, 0.5], ["O", "8i", 0.2304, 0.2304, 0.3649]], "relaxed_in": "r²SCAN", "starting_structure": "a calculated one from the Alexandria database"}, "values": {"largest_longitudinal_e_C_per_m2": 0.92, "largest_longitudinal_d_pC_per_N": 7.4, "largest_shear_d_pC_per_N": 13.9, "size_of_hydrostatic_d_pC_per_N": 0.0, "largest_longitudinal_g_mV_m_per_N": 97.6, "largest_thickness_coupling_k2_percent": 5.8, "largest_shear_thickness_coupling_k2_percent": 14.0, "largest_clamped_film_e31f_C_per_m2": 0.86, "largest_harvesting_figure_GPa": 11.5, "e_C_per_m2": {"e14": -0.76, "e36": -0.85}, "d_pC_per_N": {"d14": -12.2, "d36": -13.9}, "elastic_constants_GPa": {"C11": 154, "C12": 114, "C13": 114, "C33": 141, "C44": 62.9, "C66": 61.3}}, "ground_state": {"method": "r²SCAN", "program": "dft", "energy_above_hull_meV_per_atom": 99, "magnetic_order": "none"}, "notes_on_the_results": {"notes": ["The longitudinal e is largest in size along (x, y, z) = (0.58, 0.58, 0.58), at −0.92 C/m². Of that, +0.55 comes from the electrons with the atoms held, and −1.47 from the atoms' shifts.", "A plate's most nearly longitudinal thickness vibration has a coupling k² of up to 5.8%, with the plate's normal along (x, y, z) = (0.57, 0.57, 0.59). Along it, the static permittivity with the cell held is 7.4, and the stiffness against stretching is 209 GPa. A shear thickness vibration's k² is up to 14.0%, with the normal along (x, y, z) = (0.71, 0.00, 0.71). Its motion is along (x, y, z) = (0.00, 1.00, 0.00), with an e of 0.81 C/m² in size and a stiffness at zero field of 62.1 GPa. The static permittivity along that normal is 7.3.", "In a film that its substrate holds in the plane, the transverse coefficient e₃₁,f, which is the charge on its faces for a stretch in the plane, is up to 0.86 C/m² in size, with the film's normal along (x, y, z) = (0.59, 0.59, 0.56). With that normal, e₃₁,f is +0.86 C/m² for a stretch along (x, y, z) = (0.71, −0.71, 0.00), against +0.79 for one across that. Of the +0.86, −0.49 comes from the electrons with the atoms held, and +1.35 from the atoms' shifts. The harvesting figure e₃₁,f²/ε is up to 11.5 GPa, with the normal along c, where e₃₁,f is 0.85 C/m² in size and the film's relative permittivity is 7.2.", "In size, the largest longitudinal d is 7.4 pC/N, along (x, y, z) = (0.58, 0.58, 0.58). The largest voltage coefficient g of a plate with electrodes on its faces, which is d over the free crystal's permittivity, both along its normal, is 97.6 mV m/N, along (x, y, z) = (0.58, 0.58, 0.58). The largest shear coefficient of any cut is 13.9 pC/N in size, with the field along c, and the shear in the plane normal to the field. The crystal isn't polar, so an equal pressure on all sides gives no polarisation."]}, "run_times": {"this_property": ["r²SCAN DFPT Γ-point phonons, permittivity and Born charges with their ground state (8 atoms, 128 k-points, further k-points of its own for the field's response): 39 s on 4 vCPUs (AMD EPYC).", "r²SCAN single point with Berry-phase polarisation, 5 runs (8 atoms, 7×7×7 k-mesh): 27 to 45 s each on 4 vCPUs (AMD EPYC), summing to 3.0 min.", "Together these used 15 vCPU-minutes."]}}